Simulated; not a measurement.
{"formula": "KBaPaO4", "space_group": "I4mm", "property": "band gap", "method": {"name": "HSE06, without phonons or spin–orbit coupling, but for the values that name the coupling", "program": "dft", "known_error": "In our three tests on gaps that end in an empty f level, HSE06 without spin–orbit coupling lay 0 to 1.1 eV above the measured optical gap."}, "notes": ["The change that spin–orbit coupling makes to the gap is from HSE06 made self-consistent with it.", "Coordinates of k are in the reciprocal axes of the conventional cell.", "The remaining notes are on the crystal's structure and ground state.", "Few compounds of Pa have been made, so a missing competing phase is likelier than usual."], "structure": {"cell": {"a": 4.423, "c": 13.404}, "sites": [["K", "2a", 0, 0, 0], ["Ba", "2a", 0, 0, 0.3013], ["Pa", "2a", 0, 0, 0.6463], ["O", "2a", 0, 0, 0.491], ["O", "2a", 0, 0, 0.8036], ["O", "4b", 0, 0.5, 0.1578]], "relaxed_in": "r²SCAN", "starting_structure": "a calculated one from the Alexandria database"}, "values": {"band_gap_eV": 5.19, "gap_type": "indirect", "valence_top_at": "zone-boundary point k = (0, 0, 1)", "conduction_bottom_at": "Γ", "least_direct_gap_eV": 5.27, "least_direct_gap_at": "zone-boundary point k = (0, 0, 1)", "band_gap_with_spin_orbit_eV": 4.8, "least_direct_gap_with_spin_orbit_eV": 4.86}, "ground_state": {"method": "r²SCAN", "program": "dft", "energy_above_hull_meV_per_atom": 0, "band_gap_eV": 3.7, "band_gap_with_spin_orbit_eV": 3.22, "magnetic_order": "none"}, "run_times": {"this_property": ["HSE06 single point with band energies, 2 runs (7 atoms): 18 s (32 k-points, bands at 2 k-points) and 44 s (75 k-points, bands at 5 k-points) on 16 vCPUs (Intel Xeon).", "HSE06+SOC single point with band energies (7 atoms, 32 k-points, bands at 2 k-points): 94 s on 16 vCPUs (Intel Xeon).", "Together these used 42 vCPU-minutes."]}}